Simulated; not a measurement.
{"formula": "Hf2Au3", "space_group": "I4/mmm", "property": "optical response and colour of a metal", "method": {"name": "r²SCAN", "program": "dft", "known_error": "In our tests on 21 metals, its reflectance near 633 nm missed the measured one by 4 percentage points in the median, but by 19 to 28 in copper, TiN and AuAl₂, and in an earlier test by 38 in VN."}, "notes": ["The spectrum is that of independent particles, without local fields or spin–orbit coupling. The free electrons' damping isn't calculated, but taken as 0.1 eV. The transitions between bands are smeared by 0.1 eV, and their lifetimes, which would smooth peaks and dips, are left out.", "A reflectance is a flat surface's at normal incidence, and the colour is that of its mirror reflection in daylight. They and ε are means over polarisations. The film is free-standing and has that mean ε, and the sunlight is AM1.5G. The sphere is far smaller than the wavelength, and a value for a range is a mean over photon energy. The dip is the lowest clear local minimum from 390 to 750 nm, and its place is only rough.", "r²SCAN puts the filled d bands of Au too high, so any transitions from them begin too low, in a true metal by some tenths of an eV.", "The lowest plasmon is taken as the first energy at which ε₁ rises through zero with an ε₂ under 2, or under 5 if that zero is sharp. The strongest peak of energy loss can lie far higher. Over 8 eV ε₁ often grazes zero, so the plasmon can be many eV wide, and another zero could have counted. Its energy hasn't been tested against measurement."], "structure": {"cell": {"a": 3.498, "c": 15.388}, "sites": [["Hf", "4e", 0, 0, 0.3931], ["Au", "2a", 0, 0, 0], ["Au", "4e", 0, 0, 0.1995]], "relaxed_in": "r²SCAN", "starting_structure": "a calculated one from the Alexandria database"}, "values": {"unscreened_plasma_energy_of_free_electrons_eV": 3.35, "least_unscreened_plasma_energy_over_polarisations_eV": 2.14, "polarisation_of_plasmon_and_onset": "across c", "lowest_plasmon_eV": 11.68, "interband_onset_eV": null, "reflectance_percent": {"450 nm": 42, "550 nm": 45, "633 nm": 52, "650 nm": 53}, "permittivity_at_633_nm": {"ε1": 1.4, "ε2": 18}, "dip_in_reflectance": {"wavelength_nm": 410, "reflectance_percent": 39}, "interband_ε2": {"0.5 eV": 34, "0.75 eV": 27, "1 eV": 25, "1.25 eV": 24, "1.5 eV": 24, "2 eV": 17, "3 eV": 11, "5 eV": 9.8}, "colour_CIELAB": {"L*": 74, "a*": 3, "b*": 5, "C*": 6}, "sunlight_absorbed_by_an_opaque_piece_percent": 49, "daylight_through_a_10_nm_film_percent": 29, "width_of_hyperbolic_range_eV": 0.0, "absorption_of_a_small_sphere_in_water_um2_per_um3": {"400 to 700 nm": 15, "700 to 1350 nm": 5.4}, "mean_interband_ε2_from_800_to_2500_nm": 26}, "ground_state": {"method": "r²SCAN", "program": "dft", "energy_above_hull_meV_per_atom": 63, "magnetic_order": "none"}, "notes_on_the_results": {"notes": ["The free electrons' plasma energy is 3.35 eV (3.8 across c and 2.1 along c). The plasmon is given for light polarised across c, where the crystal conducts best. That polarisation's ε₁ first rises through zero at 1.04 eV, but with an ε₂ of 23 that is too damped to count as a plasmon. The lowest zero that is sharp, or has little loss, is the plasmon at 11.68 eV.", "Up to 8 eV, the mean ε₂ of the transitions between bands has a local peak of 13 at 5.5 eV. For light polarised across c, the ε₂ of the transitions between bands is already over 1 at 0.3 eV, the lowest energy that is looked at, so no onset is given. A clear window, in which it stays under 1 just above the plasmon, is looked for only where the plasmon lies under 5 eV.", "At 633 nm, by axis, ε is −1.3 + 15i across c and 6.7 + 24i along c. Depending on the polarisation, it reflects 51% across c and 53% along c, a contrast of 2 points.", "Between 0.5 and 5 eV, a small sphere of it in water absorbs with its most prominent peak at 4.24 eV, where its cross-section for each volume is 39 μm² per μm³ and ε is 1.3 + 7.4i for the polarisation that absorbs most. The sphere's plasmon needs ε₁ near −3.5 and a small ε₂.", "From 0.44 eV to 1.03 eV, ε₁ is negative for one polarisation and positive for another, and that is the widest of several such stretches. But to count as hyperbolic it has to be larger in size than ε₂ in both, and no such range is 0.05 eV wide. Within that stretch it comes nearest at 0.61 eV, where ε is −19 + 39i across c and 14 + 29i along c."]}, "run_times": {"this_property": ["r²SCAN single point with independent-particle optics (5 atoms, 675 k-points, 93 bands, k·p interpolation between the k-points): 46 s on 4 vCPUs (Intel Xeon)."]}}